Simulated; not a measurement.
{"case": "Si in place of Ge at the interface of NiGe(001) on Ge(001)", "method": "The results below are calculated by density functional theory, and not measured. Each follows the name of its functional. The learned potential PET-MAD relaxed 300 starting structures. From its lowest, r²SCAN in our DFT code (PAW, 500 eV, Gaussian smearing of 0.1 eV) relaxed 22 to 0.02 eV/Å on a shifted 3×2 k-mesh, and gave the listed sites' values on 5×4. The slab has a dipole correction. Its two ends are held, at the distance that PET-MAD's relaxation or else the clean cell gave, unless r²SCAN's stress across it was over 0.3 GPa and so reset that. HSE06, also in our DFT code, ran on the whole cell at r²SCAN's structures. Its value is its difference from r²SCAN on 2×2, added to r²SCAN's. Taking that on 2×2 with another shift instead moves the energies and shifts that are given by up to 0.01 eV. For 5 of HSE06's sites our DFT code warned that a state with a gap or unpaired electrons might lie lower, which wasn't pursued. Band edges are the bulk crystal's in the same functional, placed in the cell by the potential at its atoms. A site has spin only where a moment is given. Nothing has spin–orbit coupling.", "check_against_measurements": "This method failed its check against measurements: r²SCAN missed 14 segregation and partition energies at silicides and germanides by 0.46 eV (root mean square), against 0.28 eV for guessing zero, though nearly all of those rest on one study each and about half weren't at equilibrium. Its shifts at the lowest site missed 22 measured changes in the effective barrier, mostly at unknown densities of dopant, by 0.26 eV, against 0.29 eV for guessing no change, and had the right sign for only 11 of the 15 that were 0.1 eV or more. No measurement tested the segregation energy from the semiconductor's interior, which site is lowest, the barriers themselves, or any value in HSE06 or at the lower density.", "numerical_checks": "In 24 cases at contacts, r²SCAN single points in VASP came within 0.08 eV of our DFT code's for one segregation energy each and any shift, and a finer k-mesh moved those by up to 0.04 eV. A longer search found no lower site for that energy but for a form of Se in Si that only a dense sheet can take. A slab thinner by a fifth moved four dopants' energies at one contact by up to 0.07 eV from the semiconductor's interior and 0.13 eV from the metal's.", "limits": "This is one ordered interface at 0 K, with one dopant atom in each cell. It has no steps, dislocations, vacancies, clusters or second phases, which can dominate a real sample, and nothing tests whether so much of the dopant would dissolve.", "interface": "Calculated figures here are r²SCAN's, unless another method is named. NiGe (MnP type, space group Pnma, with a = 5.31, b = 3.45 and c = 5.80 Å before straining) is laid with its (001) face on Ge(001), and its [2 1 0] direction along the semiconductor's [0 1 0]. The semiconductor has r²SCAN's own lattice, and the contact is strained to fit it, by +1.7% along that direction and +3.8% across it, with a shear strain of 0.8%. That leaves it under a mean tension of 3.8 GPa, which a relaxed film lacks. That stress lowers a dopant's energy inside the contact by about 0.12 eV for each 5 Å³ that it adds, and does the opposite for one that shrinks the crystal. This orientation was picked because it fits a small cell, and needn't be the one in which a real film grows. The Ge ends in a plane of 5 Ge (a whole one has 6), with 1 bond between those atoms. The next plane has 1 Ni, and the one over it 1 Ge. At the interface, 1 Ni lies off the contact's own sites, and is counted with it. The bonds from the semiconductor to the contact, up to 1.2 times the sum of the covalent radii, are 7 Ge–Ni of 2.35 to 2.53 Å and 5 Ge–Ge of 2.43 to 2.80 Å. The slab has 30 Å of the semiconductor under 17 Å of the contact. The contact's far face is held on the strained crystal's sites, and is bare. Hydrogen closes every bond of the semiconductor's far face. In r²SCAN the Fermi level lies in or close to the valence band, so carriers bend the bands, by 0.06 eV between a depth of 8 Å and where the barrier is read. A test of whether the clean slab would keep a magnetic moment gave no result. The learned potential PET-MAD searched over where each crystal ends and how the two lie, with single atoms of Ni and Ge added or removed, and r²SCAN relaxed 10 of its lowest structures. The lowest of those was taken. Short anneals with that potential then found no lower arrangement of the same atoms. The search may have missed a lower structure, and kept only abrupt ones, so any mixing or further reaction of the two crystals is left out. The structure wasn't compared with a measured one.", "definitions": "The segregation energy is that of the cell with Si on the lowest site found at the interface, less that with it on the lowest found in one side's interior, both in place of Ge. It is negative where the dopant prefers the interface, which reaches from about 3.7 Å under the boundary to 3.6 Å over it. The boundary is the height at which Ge, below, meets NiGe. The energies in sites count from that lowest site at the interface. Every cell is neutral and has one dopant, so in an interior too the dopants form a sheet. Its carriers can pass to the other side, 1 to 2 nm away, so that reference isn't a bulk crystal's at a set Fermi level. The shift is the doped cell's barrier for electrons less the clean cell's, from the electrostatic potential at the deep atoms of each side, so that it includes any band bending in the first 1 to 2 nm. The barrier for holes changes by as much the other way. A barrier lies between the Fermi level and a band edge of bulk Ge, and is negative where the Fermi level is in that band. Si was also tried in place of Ni or as an interstitial, with DFT only where the potential put that near the lowest. Sites that replace different atoms are compared at the chemical potentials that the crystals Ge and NiGe set.", "warnings": ["HSE06 had a coarse k-mesh here, on which other contacts' shifts were up to about 0.1 eV off.", "In r²SCAN the fit leaves NiGe under a mean tension of 3.8 GPa, which can move a misfitting dopant's energy there by tenths of an eV from a relaxed film's.", "There is no value at a lower density, so how far the results are from a lone dopant's is untested.", "Some of these results are doubtful; see the notes after them."], "dopant_density_in_1e14_per_cm2": 1.03, "segregation_energy_eV": {"from the interior of Ge": {"r2SCAN": -0.41, "HSE06": -0.38}, "from the interior of NiGe": {"r2SCAN": -0.08, "HSE06": -0.05}}, "electron_barrier_shift_eV": {"r2SCAN": 0.0, "HSE06": -0.01}, "lowest_site_at_the_interface": {"relaxed_in": "r2SCAN", "place": "the sixth atomic layer of NiGe", "sort": "in place of Ge", "height_over_the_boundary_A": 3.2, "neighbours": "6 Ni at 2.26 to 2.39 Å", "replaces_atom": 172}, "partition_energy_eV": {"inside NiGe less inside Ge": {"r2SCAN": -0.33, "HSE06": -0.34}}, "barriers_eV": {"r2SCAN": {"clean": {"for electrons": 0.38, "for holes": -0.03}, "doped": {"for electrons": 0.38, "for holes": -0.03}}, "HSE06": {"clean": {"for electrons": 0.73, "for holes": 0.01}, "doped": {"for electrons": 0.72, "for holes": 0.02}}}, "sites": [{"relaxed_in": "r2SCAN", "place": "the interior of Ge", "sort": "in place of Ge", "height_over_the_boundary_A": -14.4, "neighbours": "4 Ge at 2.41 to 2.42 Å", "replaces_atom": 77, "counts_as_the_interface": false, "energy_eV": {"r2SCAN": 0.41, "HSE06": 0.38}}, {"relaxed_in": "r2SCAN", "place": "the seventh atomic layer of Ge", "sort": "in place of Ge", "height_over_the_boundary_A": -8.7, "neighbours": "4 Ge at 2.42 Å", "replaces_atom": 90, "counts_as_the_interface": false, "energy_eV": {"r2SCAN": 0.43}}, {"relaxed_in": "r2SCAN", "place": "the third atomic layer of Ge", "sort": "in place of Ge", "height_over_the_boundary_A": -3.1, "neighbours": "4 Ge at 2.37 to 2.42 Å", "replaces_atom": 136, "counts_as_the_interface": true, "energy_eV": {"r2SCAN": 0.38, "HSE06": 0.33}, "electron_barrier_shift_eV": {"r2SCAN": 0.0, "HSE06": 0.0}}, {"relaxed_in": "r2SCAN", "place": "the first atomic layer of Ge", "sort": "in place of Ge", "height_over_the_boundary_A": -0.2, "neighbours": "1 Ni at 2.39 Å and 4 Ge at 2.39 to 2.55 Å", "replaces_atom": 120, "counts_as_the_interface": true, "energy_eV": {"r2SCAN": 0.37}, "electron_barrier_shift_eV": {"r2SCAN": 0.0}}, {"relaxed_in": "r2SCAN", "place": "the sixth atomic layer of NiGe", "sort": "in place of Ge", "height_over_the_boundary_A": 3.0, "neighbours": "6 Ni at 2.32 to 2.47 Å", "replaces_atom": 164, "counts_as_the_interface": true, "energy_eV": {"r2SCAN": 0.09}, "electron_barrier_shift_eV": {"r2SCAN": 0.0}}, {"relaxed_in": "r2SCAN", "place": "the sixth atomic layer of NiGe", "sort": "in place of Ge", "height_over_the_boundary_A": 3.0, "neighbours": "6 Ni at 2.29 to 2.53 Å", "replaces_atom": 180, "counts_as_the_interface": true, "energy_eV": {"r2SCAN": 0.1}, "electron_barrier_shift_eV": {"r2SCAN": 0.0}}, {"relaxed_in": "r2SCAN", "place": "the sixth atomic layer of NiGe", "sort": "in place of Ge", "height_over_the_boundary_A": 3.2, "neighbours": "6 Ni at 2.26 to 2.39 Å", "replaces_atom": 172, "counts_as_the_interface": true, "energy_eV": {"r2SCAN": 0.0, "HSE06": 0.0}, "electron_barrier_shift_eV": {"r2SCAN": 0.0, "HSE06": -0.01}}, {"relaxed_in": "r2SCAN", "place": "the sixth atomic layer of NiGe", "sort": "in place of Ge", "height_over_the_boundary_A": 3.2, "neighbours": "6 Ni at 2.25 to 2.42 Å", "replaces_atom": 156, "counts_as_the_interface": true, "energy_eV": {"r2SCAN": 0.05, "HSE06": 0.01}, "electron_barrier_shift_eV": {"r2SCAN": 0.0, "HSE06": -0.01}}, {"relaxed_in": "r2SCAN", "place": "the interior of NiGe", "sort": "in place of Ge", "height_over_the_boundary_A": 9.8, "neighbours": "6 Ni at 2.27 to 2.44 Å", "replaces_atom": 227, "counts_as_the_interface": false, "energy_eV": {"r2SCAN": 0.08, "HSE06": 0.05}}], "change_in_an_electrons_potential_energy": {"about": "In r²SCAN, with the dopant on that lowest site: the median over the other atoms in slices of 4 Å, against the deep atoms of Ge.", "height_over_the_boundary_A": [-29, -26, -21, -18, -14, -10, -6, -2, 2, 6, 10, 14, 17], "eV": [0.0, 0.0, 0.0, 0.0, 0.0, 0.0, 0.0, 0.0, -0.01, 0.0, 0.0, 0.0, 0.0]}, "structures": {"about": "Cartesian positions in Å, both relaxed in r²SCAN. The doped one has the lowest site at the interface, and began from PET-MAD's relaxed structure. Atoms count from 1.", "cell": [[4.013, 8.0261, 0.0], [-8.0261, 8.0261, 0.0], [0.0, 0.0, 61.3944]], "boundary_z": 37.74, "held_atoms": [1, 2, 8, 9, 15, 16, 22, 23, 29, 30, 36, 37, 43, 44, 45, 46, 47, 48, 49, 50, 51, 52, 53, 54, 198, 199, 200, 201, 214, 215, 216, 217, 230, 231, 232, 233, 246, 247, 248, 249, 262, 263, 264, 265], "clean": ["Ge -0.010 2.310 7.882", "Ge -2.016 13.998 9.213", "Ge -6.029 7.983 10.627", "Ge -0.009 12.046 12.042", "Ge -4.022 6.026 13.460", "Ge 1.998 10.033 14.879", "Ge -2.014 4.014 16.298", "Ge -0.009 6.323 7.883", "Ge -6.029 9.985 9.212", "Ge -6.029 11.995 10.627", "Ge -4.022 8.033 12.042", "Ge -4.022 10.040 13.460", "Ge -2.015 6.020 14.878", "Ge -2.014 8.026 16.297", "Ge -0.010 10.336 7.882", "Ge 1.997 5.971 9.213", "Ge 1.997 7.983 10.627", "Ge -4.022 12.046 12.042", "Ge -4.022 14.052 13.460", "Ge -2.015 10.033 14.879", "Ge -2.014 12.040 16.298", "Ge -4.023 6.323 7.883", "Ge 1.997 9.985 9.212", "Ge -2.016 3.969 10.627", "Ge 4.004 8.033 12.042", "Ge -0.009 2.014 13.460", "Ge -2.015 14.046 14.878", "Ge -6.028 8.026 16.297", "Ge -4.023 10.336 7.882", "Ge -2.016 5.972 9.213", "Ge -2.016 7.983 10.627", "Ge -0.009 4.020 12.042", "Ge -0.009 6.026 13.460", "Ge -6.028 10.033 14.879", "Ge 1.999 4.014 16.298", "Ge -4.023 14.349 7.883", "Ge -2.016 9.985 9.213", "Ge -2.016 11.995 10.627", "Ge -0.009 8.033 12.042", "Ge -0.009 10.040 13.460", "Ge 1.998 6.020 14.878", "Ge 1.999 8.026 16.297", "H -0.009 3.816 7.617", "H -0.009 1.657 6.500", "H -0.009 5.671 6.500", "H -0.009 7.829 7.618", "H -0.009 11.842 7.617", "H -0.010 9.683 6.500", "H -4.023 7.829 7.619", "H -4.023 5.671 6.500", "H -4.023 11.842 7.617", "H -4.022 9.683 6.500", "H -4.022 13.697 6.500", "H -4.022 15.855 7.619", "Ge 4.005 8.026 17.717", "Ge -0.008 2.006 19.136", "Ge -2.013 14.047 20.558", "Ge -6.026 8.028 21.979", "Ge -0.006 12.037 23.392", "Ge -4.023 6.017 24.809", "Ge 2.003 10.033 26.246", "Ge -2.017 4.018 27.666", "Ge 4.008 8.020 29.077", "Ge -0.008 4.014 17.718", "Ge -0.007 6.021 19.138", "Ge -6.027 10.032 20.555", "Ge 2.000 4.011 21.974", "Ge -4.019 8.030 23.399", "Ge -4.017 10.037 24.821", "Ge -2.018 6.011 26.226", "Ge -2.010 8.018 27.635", "Ge -0.011 4.024 29.090", "Ge -0.007 8.026 17.716", "Ge -0.007 10.032 19.135", "Ge 2.000 6.021 20.558", "Ge 2.001 8.027 21.979", "Ge -4.018 12.037 23.392", "Ge -4.019 14.041 24.811", "Ge -2.006 10.039 26.237", "Ge -2.008 12.048 27.661", "Ge -0.006 7.999 29.053", "Ge -0.008 12.040 17.718", "Ge -4.020 6.021 19.138", "Ge 1.999 10.032 20.556", "Ge -2.013 4.013 21.973", "Ge 4.007 8.028 23.401", "Ge -0.005 2.011 24.821", "Ge -2.014 14.047 26.232", "Ge -6.029 8.028 27.648", "Ge -0.009 12.045 29.094", "Ge -4.021 8.026 17.716", "Ge -4.020 10.032 19.136", "Ge -2.013 6.022 20.557", "Ge -2.012 8.028 21.979", "Ge -0.007 4.011 23.392", "Ge -0.006 6.014 24.814", "Ge -6.025 10.042 26.243", "Ge 2.004 4.020 27.674", "Ge -4.014 8.033 29.049", "Ge -4.021 12.040 17.718", "Ge -4.020 14.047 19.138", "Ge -2.013 10.031 20.554", "Ge -2.012 12.036 21.973", "Ge -0.005 8.026 23.400", "Ge -0.001 10.035 24.819", "Ge 2.002 6.010 26.231", "Ge 2.007 8.012 27.649", "Ge -4.007 12.050 29.091", "Ge -0.029 2.004 30.486", "Ge -5.980 6.053 31.944", "Ge -6.013 8.086 33.363", "Ge -0.015 12.008 34.835", "Ge -4.318 6.027 36.215", "Ge -1.775 1.861 37.879", "Ge -0.001 6.028 30.527", "Ge -6.032 10.030 31.873", "Ge -6.010 12.011 33.302", "Ge -4.066 8.114 34.875", "Ge -3.799 10.168 36.271", "Ge -2.203 6.168 37.468", "Ge -0.026 9.993 30.462", "Ge 2.022 6.033 31.941", "Ge 2.013 8.049 33.367", "Ge -3.920 12.004 34.624", "Ge -4.042 14.004 36.000", "Ge -1.210 8.295 38.191", "Ge -4.005 6.053 30.491", "Ge 1.957 10.012 31.889", "Ge -2.095 3.999 33.280", "Ge 0.011 0.078 34.796", "Ge 0.062 2.116 36.225", "Ge -2.339 13.780 37.760", "Ge -4.012 10.023 30.482", "Ge -2.023 6.055 31.944", "Ge -2.030 8.030 33.438", "Ge -0.078 3.945 34.606", "Ge -0.122 5.911 36.032", "Ge -5.926 10.801 37.437", "Ge -3.991 14.055 30.525", "Ge -2.008 9.978 31.908", "Ge -1.925 12.002 33.270", "Ge 0.029 8.058 34.825", "Ge 0.100 10.015 36.417", "Ge 1.967 5.280 37.155", "Ni 3.095 8.634 39.692", "Ni -2.247 2.904 40.124", "Ge -6.598 7.987 39.125", "Ge 0.147 2.423 40.828", "Ni -6.157 7.175 42.435", "Ni 0.615 1.540 43.161", "Ge 3.528 7.800 41.950", "Ge -1.731 2.178 43.676", "Ni -3.094 5.468 39.695", "Ni -4.514 8.011 40.343", "Ge -0.934 4.591 39.093", "Ge -2.271 7.292 40.908", "Ni -0.583 3.901 42.495", "Ni -1.793 6.332 43.163", "Ge -2.844 4.540 41.877", "Ge -4.094 7.042 43.650", "Ni -5.825 10.209 39.711", "Ni 1.047 4.676 40.367", "Ge -3.565 9.885 39.184", "Ge -4.652 12.094 40.720", "Ni -2.970 8.851 42.465", "Ni -4.157 11.220 43.079", "Ge -5.332 9.458 41.956", "Ge 1.522 3.786 43.652", "Ni -0.166 7.017 39.842", "Ni -1.299 9.533 40.287", "Ge 2.096 6.549 39.221", "Ge 0.980 8.781 40.874", "Ni 2.642 5.521 42.463", "Ni 1.432 7.948 43.144", "Ge 0.300 6.140 42.010", "Ge -0.908 8.626 43.668", "Ni -2.519 12.136 39.567", "Ni -3.809 14.332 40.331", "Ge -0.286 11.487 39.075", "Ge -5.300 5.755 40.758", "Ni 0.206 10.371 42.417", "Ni -0.932 12.802 43.074", "Ge -2.099 11.117 41.816", "Ge -3.275 13.448 43.619", "Ni -1.884 10.416 37.726", "Ni 3.061 8.699 45.282", "Ni -2.165 3.082 45.933", "Ge -6.627 8.052 44.729", "Ge 0.183 2.424 46.475", "Ni -6.181 7.171 48.081", "Ni 3.070 8.724 50.904", "Ni -2.142 3.105 51.550", "Ni 0.638 1.543 48.737", "Ge -6.627 8.059 50.345", "Ge 3.517 7.818 47.536", "Ge -1.704 2.207 49.292", "Ge 0.184 2.464 52.121", "Ni -6.194 7.193 53.686", "Ni 0.628 1.575 54.348", "Ge 3.508 7.854 53.140", "Ge -1.709 2.236 54.894", "Ni -3.357 5.512 45.270", "Ni -4.542 7.932 45.917", "Ge -1.025 4.827 44.752", "Ge -2.215 7.261 46.469", "Ni -0.576 3.951 48.074", "Ni -3.350 5.516 50.901", "Ni -4.549 7.921 51.549", "Ni -1.767 6.363 48.730", "Ge -1.012 4.848 50.339", "Ge -2.912 4.620 47.529", "Ge -4.103 7.032 49.290", "Ge -2.223 7.279 52.121", "Ni -0.576 3.983 53.686", "Ni -1.780 6.391 54.348", "Ge -2.913 4.644 53.140", "Ge -4.117 7.052 54.894", "Ni -5.758 10.323 45.279", "Ni 1.064 4.686 45.925", "Ge -3.416 9.699 44.712", "Ge -4.613 12.070 46.474", "Ni -2.968 8.778 48.080", "Ni -5.760 10.331 50.900", "Ni 1.063 4.710 51.545", "Ni -4.176 11.183 48.739", "Ge -3.416 9.666 50.344", "Ge -5.306 9.434 47.540", "Ge 1.505 3.814 49.286", "Ge -4.633 12.093 52.121", "Ni -2.984 8.799 53.686", "Ni -4.188 11.206 54.348", "Ge -5.321 9.460 53.140", "Ge 1.501 3.841 54.894", "Ni -0.138 7.110 45.266", "Ni -1.343 9.529 45.934", "Ge 2.203 6.430 44.733", "Ge 0.986 8.853 46.480", "Ni 2.644 5.560 48.079", "Ni -0.140 7.118 50.902", "Ni -1.339 9.524 51.554", "Ni 1.440 7.960 48.741", "Ge 2.201 6.451 50.345", "Ge 0.308 6.215 47.530", "Ge -0.897 8.635 49.294", "Ge 0.986 8.884 52.121", "Ni 2.635 5.588 53.686", "Ni 1.431 7.996 54.348", "Ge 0.297 6.249 53.140", "Ge -0.906 8.657 54.894", "Ni -2.541 11.950 45.259", "Ni -3.741 14.330 45.918", "Ge -0.218 11.276 44.697", "Ge -5.419 5.657 46.475", "Ni 0.235 10.379 48.083", "Ni -2.546 11.936 50.901", "Ni -3.749 14.340 51.548", "Ni -0.966 12.791 48.741", "Ge -0.207 11.271 50.343", "Ge -2.100 11.050 47.533", "Ge -3.305 13.451 49.292", "Ge -5.433 5.674 52.121", "Ni 0.227 10.404 53.686", "Ni -0.977 12.812 54.348", "Ge -2.110 11.065 53.140", "Ge -3.314 13.473 54.894"], "doped": ["Ge -0.010 2.310 7.915", "Ge -2.016 13.998 9.246", "Ge -6.028 7.983 10.659", "Ge -0.009 12.047 12.072", "Ge -4.022 6.027 13.489", "Ge 1.998 10.034 14.907", "Ge -2.014 4.015 16.325", "Ge -0.009 6.323 7.915", "Ge -6.029 9.985 9.245", "Ge -6.028 11.996 10.658", "Ge -4.022 8.034 12.073", "Ge -4.021 10.040 13.489", "Ge -2.015 6.021 14.906", "Ge -2.014 8.027 16.324", "Ge -0.010 10.336 7.915", "Ge 1.997 5.972 9.246", "Ge 1.998 7.983 10.659", "Ge -4.022 12.047 12.072", "Ge -4.022 14.053 13.489", "Ge -2.015 10.034 14.907", "Ge -2.014 12.041 16.325", "Ge -4.023 6.323 7.916", "Ge 1.997 9.985 9.245", "Ge -2.015 3.970 10.658", "Ge 4.004 8.034 12.073", "Ge -0.009 2.014 13.489", "Ge -2.015 14.047 14.906", "Ge -6.028 8.027 16.324", "Ge -4.023 10.336 7.915", "Ge -2.016 5.972 9.245", "Ge -2.015 7.983 10.658", "Ge -0.009 4.021 12.072", "Ge -0.008 6.027 13.489", "Ge -6.028 10.034 14.907", "Ge 1.999 4.015 16.325", "Ge -4.023 14.349 7.916", "Ge -2.016 9.985 9.245", "Ge -2.015 11.996 10.659", "Ge -0.009 8.034 12.073", "Ge -0.008 10.040 13.489", "Ge 1.998 6.021 14.906", "Ge 1.999 8.027 16.324", "H -0.009 3.816 7.650", "H -0.009 1.657 6.533", "H -0.009 5.671 6.533", "H -0.009 7.829 7.651", "H -0.009 11.842 7.650", "H -0.010 9.683 6.533", "H -4.023 7.829 7.651", "H -4.023 5.671 6.533", "H -4.023 11.842 7.650", "H -4.022 9.683 6.533", "H -4.022 13.697 6.533", "H -4.022 15.855 7.652", "Ge 4.005 8.028 17.742", "Ge -0.008 2.008 19.160", "Ge -2.014 14.049 20.581", "Ge -6.027 8.030 22.000", "Ge -0.007 12.040 23.412", "Ge -4.024 6.020 24.829", "Ge 2.002 10.036 26.264", "Ge -2.019 4.021 27.683", "Ge 4.006 8.024 29.093", "Ge -0.008 4.016 17.743", "Ge -0.007 6.023 19.162", "Ge -6.028 10.034 20.578", "Ge 1.999 4.013 21.996", "Ge -4.021 8.032 23.419", "Ge -4.019 10.039 24.840", "Ge -2.019 6.014 26.244", "Ge -2.012 8.022 27.652", "Ge -0.013 4.028 29.106", "Ge -0.008 8.028 17.742", "Ge -0.008 10.034 19.159", "Ge 1.999 6.023 20.581", "Ge 2.000 8.029 22.000", "Ge -4.019 12.039 23.413", "Ge -4.020 14.044 24.831", "Ge -2.008 10.042 26.255", "Ge -2.010 12.051 27.677", "Ge -0.009 8.004 29.069", "Ge -0.008 12.042 17.743", "Ge -4.021 6.023 19.162", "Ge 1.998 10.034 20.578", "Ge -2.014 4.015 21.995", "Ge 4.006 8.031 23.421", "Ge -0.007 2.014 24.840", "Ge -2.016 14.050 26.250", "Ge -6.031 8.032 27.666", "Ge -0.011 12.049 29.109", "Ge -4.021 8.028 17.741", "Ge -4.021 10.034 19.160", "Ge -2.014 6.024 20.580", "Ge -2.013 8.030 22.000", "Ge -0.008 4.013 23.413", "Ge -0.008 6.017 24.833", "Ge -6.027 10.044 26.261", "Ge 2.002 4.022 27.690", "Ge -4.016 8.037 29.066", "Ge -4.021 12.041 17.743", "Ge -4.020 14.048 19.162", "Ge -2.014 10.033 20.577", "Ge -2.014 12.039 21.995", "Ge -0.006 8.029 23.420", "Ge -0.002 10.038 24.837", "Ge 2.001 6.013 26.249", "Ge 2.005 8.015 27.666", "Ge -4.009 12.053 29.107", "Ge -0.031 2.008 30.501", "Ge -5.983 6.058 31.958", "Ge -6.015 8.090 33.376", "Ge -0.017 12.021 34.849", "Ge -4.309 6.041 36.237", "Ge -1.777 1.877 37.892", "Ge -0.004 6.031 30.541", "Ge -6.034 10.035 31.887", "Ge -6.013 12.015 33.315", "Ge -4.067 8.121 34.885", "Ge -3.799 10.174 36.280", "Ge -2.192 6.181 37.488", "Ge -0.028 9.998 30.477", "Ge 2.020 6.036 31.954", "Ge 2.012 8.052 33.377", "Ge -3.924 12.012 34.637", "Ge -4.048 14.011 36.013", "Ge -1.189 8.315 38.191", "Ge -4.006 6.057 30.506", "Ge 1.955 10.018 31.902", "Ge -2.096 4.004 33.294", "Ge 0.008 0.083 34.808", "Ge 0.064 2.119 36.238", "Ge -2.344 13.791 37.771", "Ge -4.013 10.028 30.498", "Ge -2.024 6.060 31.958", "Ge -2.030 8.034 33.451", "Ge -0.080 3.950 34.621", "Ge -0.120 5.917 36.048", "Ge -5.922 10.804 37.445", "Ge -3.993 14.058 30.539", "Ge -2.009 9.985 31.924", "Ge -1.927 12.010 33.285", "Ge 0.031 8.063 34.835", "Ge 0.105 10.023 36.422", "Ge 1.964 5.284 37.174", "Ni 3.041 8.646 39.726", "Ni -2.308 2.846 40.155", "Ge -6.599 8.005 39.136", "Ge 0.146 2.422 40.831", "Ni -6.155 7.182 42.427", "Ni 0.629 1.549 43.159", "Ge 3.527 7.812 41.948", "Ge -1.711 2.190 43.671", "Ni -3.087 5.473 39.698", "Ni -4.506 8.010 40.343", "Ge -0.963 4.538 39.095", "Ge -2.252 7.310 40.890", "Ni -0.568 3.916 42.496", "Ni -1.790 6.335 43.154", "Ge -2.837 4.537 41.873", "Ge -4.089 7.046 43.641", "Ni -5.815 10.212 39.715", "Ni 1.018 4.675 40.362", "Ge -3.543 9.872 39.195", "Ge -4.660 12.103 40.711", "Ni -2.958 8.855 42.458", "Ni -4.138 11.224 43.068", "Ge -5.318 9.462 41.955", "Ge 1.538 3.793 43.649", "Ni -0.115 7.110 39.869", "Ni -1.162 9.540 40.299", "Ge 2.105 6.539 39.250", "Si 1.017 8.764 40.916", "Ni 2.648 5.526 42.455", "Ni 1.432 7.971 43.116", "Ge 0.305 6.160 41.998", "Ge -0.902 8.632 43.658", "Ni -2.531 12.138 39.567", "Ni -3.794 14.344 40.332", "Ge -0.292 11.518 39.064", "Ge -5.295 5.753 40.756", "Ni 0.248 10.341 42.388", "Ni -0.922 12.803 43.068", "Ge -2.071 11.112 41.798", "Ge -3.267 13.451 43.610", "Ni -1.884 10.428 37.728", "Ni 3.070 8.705 45.275", "Ni -2.156 3.087 45.927", "Ge -6.618 8.055 44.723", "Ge 0.192 2.431 46.470", "Ni -6.174 7.174 48.076", "Ni 3.074 8.726 50.902", "Ni -2.139 3.107 51.547", "Ni 0.644 1.546 48.731", "Ge -6.624 8.061 50.341", "Ge 3.524 7.821 47.531", "Ge -1.698 2.210 49.289", "Ge 0.186 2.466 52.120", "Ni -6.194 7.193 53.686", "Ni 0.628 1.575 54.348", "Ge 3.508 7.854 53.140", "Ge -1.709 2.236 54.894", "Ni -3.350 5.516 45.263", "Ni -4.533 7.937 45.909", "Ge -1.017 4.837 44.748", "Ge -2.207 7.266 46.462", "Ni -0.570 3.955 48.069", "Ni -3.346 5.518 50.899", "Ni -4.548 7.924 51.546", "Ni -1.761 6.366 48.724", "Ge -1.009 4.851 50.336", "Ge -2.907 4.624 47.523", "Ge -4.096 7.035 49.287", "Ge -2.221 7.281 52.120", "Ni -0.576 3.983 53.686", "Ni -1.780 6.391 54.348", "Ge -2.913 4.644 53.140", "Ge -4.117 7.052 54.894", "Ni -5.748 10.327 45.276", "Ni 1.074 4.694 45.917", "Ge -3.406 9.705 44.706", "Ge -4.604 12.075 46.468", "Ni -2.961 8.782 48.075", "Ni -5.756 10.334 50.898", "Ni 1.066 4.712 51.542", "Ni -4.169 11.186 48.734", "Ge -3.413 9.669 50.340", "Ge -5.298 9.437 47.535", "Ge 1.511 3.817 49.283", "Ge -4.630 12.095 52.120", "Ni -2.984 8.799 53.686", "Ni -4.188 11.206 54.348", "Ge -5.321 9.460 53.140", "Ge 1.501 3.841 54.894", "Ni -0.128 7.118 45.258", "Ni -1.334 9.533 45.927", "Ge 2.208 6.442 44.719", "Ge 0.994 8.860 46.476", "Ni 2.651 5.564 48.074", "Ni -0.136 7.121 50.900", "Ni -1.337 9.526 51.551", "Ni 1.446 7.964 48.737", "Ge 2.205 6.453 50.342", "Ge 0.315 6.220 47.525", "Ge -0.890 8.638 49.291", "Ge 0.988 8.887 52.120", "Ni 2.635 5.588 53.686", "Ni 1.431 7.996 54.348", "Ge 0.297 6.249 53.140", "Ge -0.906 8.657 54.894", "Ni -2.530 11.954 45.251", "Ni -3.736 14.335 45.908", "Ge -0.206 11.273 44.682", "Ge -5.412 5.662 46.469", "Ni 0.242 10.384 48.079", "Ni -2.542 11.938 50.899", "Ni -3.746 14.342 51.545", "Ni -0.961 12.795 48.737", "Ge -0.203 11.273 50.341", "Ge -2.093 11.054 47.526", "Ge -3.299 13.454 49.289", "Ge -5.431 5.676 52.121", "Ni 0.227 10.404 53.686", "Ni -0.977 12.812 54.348", "Ge -2.110 11.065 53.140", "Ge -3.314 13.473 54.894"]}, "notes_on_the_results": {"warnings": ["In r²SCAN the Fermi level of the clean and doped cells lies at or past a band edge of Ge. Carriers then limit the shift, which depends on the method's gap and the slab's thickness.", "In HSE06 the Fermi level of the clean and doped cells lies at or past a band edge of Ge. Carriers then limit the shift, which depends on the method's gap and the slab's thickness."]}, "run_times": ["r²SCAN relaxation in our DFT code, 23 runs (265 to 266 atoms): 632 to 1,414 s each on 32 vCPUs (AMD EPYC).", "search of the dopant's sites with the learned potential PET-MAD (265 atoms): 1,007 s on 16 vCPUs (Intel Xeon).", "r²SCAN single point in our DFT code, 14 runs (2 to 265 atoms): 5 to 630 s each on 16 vCPUs (AMD EPYC).", "r²SCAN single point in our DFT code, 10 runs (265 atoms): 443 to 619 s each on 32 vCPUs (AMD EPYC).", "run in our DFT code that needed a larger machine, 3 runs (265 atoms): 920 to 977 s each on 32 vCPUs (AMD EPYC).", "r²SCAN single point in our DFT code, 3 runs (265 atoms): 702 to 870 s each on 60 vCPUs (Intel Xeon).", "HSE06 single point in our DFT code, 12 runs (265 atoms): 778 to 1,645 s each on 60 vCPUs (AMD EPYC, Intel Xeon).", "r²SCAN band edges of a bulk crystal in our DFT code, 2 runs (2 atoms): 6 to 7 s each on 16 vCPUs (AMD EPYC).", "HSE06 band edges of a bulk crystal in our DFT code (2 atoms): 9 s on 16 vCPUs (AMD EPYC)."]}